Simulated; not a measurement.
{"formula": "Rb2PdBr2Cl2", "space_group": "Cmmm", "property": "electric field gradients and quadrupole couplings", "method": {"name": "r²SCAN+rVV10", "program": "dft", "known_error": "In our tests on 74 crystals, 83 quadrupole couplings of various elements lay typically 10% from the measured ones, and within 25% four times in five, though small ones can be far off."}, "notes": ["The gradients are for atoms at rest. Vzz is the tensor's principal value of largest size. A coupling is the size of eQVzz/h, for the isotope's tabulated quadrupole moment Q (Stone, IAEA, INDC(NDS)-0833, 2021).", "The remaining notes are on the crystal's structure and ground state.", "In our tests on compounds of Rh, Ir, Pd, Pt or Au with oxygen or a halogen, the gap in r²SCAN+rVV10 was typically 30 to 50% narrower than HSE06's, which may itself be too wide."], "structure": {"cell": {"a": 9.804, "b": 10.857, "c": 4.365}, "sites": [["Rb", "4e", 0.25, 0.25, 0], ["Pd", "2c", 0.5, 0, 0.5], ["Br", "4h", 0.249, 0, 0.5], ["Cl", "4j", 0, 0.2865, 0.5]], "relaxed_in": "r²SCAN+rVV10", "starting_structure": "a calculated one, made by putting other elements into a structure from the Materials Project or the Crystallography Open Database and relaxing it with the learned potential PET-OMat"}, "values": {"sites": {"Rb": {"Vzz_1e21_V_per_m2": 1.63, "asymmetry": 0.78, "isotope": "87Rb", "quadrupole_coupling_size_MHz": 5.28, "highest_NQR_line_MHz": 2.89}, "Pd": {"Vzz_1e21_V_per_m2": null}, "Br": {"Vzz_1e21_V_per_m2": 37.8, "asymmetry": 0.12, "isotope": "79Br", "quadrupole_coupling_size_MHz": 282, "highest_NQR_line_MHz": 141}, "Cl": {"Vzz_1e21_V_per_m2": 17.4, "asymmetry": 0.18, "Vzz_axis": "along b (towards a neighbouring Pd)", "isotope": "35Cl", "quadrupole_coupling_size_MHz": 34.4, "highest_NQR_line_MHz": 17.3}}}, "ground_state": {"method": "r²SCAN+rVV10", "program": "dft", "energy_above_hull_meV_per_atom": 0, "magnetic_order": "none"}, "notes_on_the_results": {"notes": ["In 10²¹ V/m², Vzz comes out as −18.3 (asymmetry 0.00) at Pd. That isn't given as a value, since it's what is left of large parts that cancel, on which our codes have disagreed.", "By Löwdin's projections, Cl's p orbital along the axis of Vzz holds 1.66 electrons, and the two across it 1.96 each on average. These counts move charge from anions to cations, so they compare only between sites with like neighbours, and to about 0.03 electron. In our tests such counts followed large changes of a gradient, but not always those of about 10%."]}, "run_times": {"this_property": ["r²SCAN+rVV10 single point with electric field gradients (7 atoms, 168 k-points): 21 s on 4 vCPUs (Intel Xeon).", "r²SCAN+rVV10 single point (7 atoms, 168 k-points): 20 s on 4 vCPUs (Intel Xeon).", "Together these used 2.7 vCPU-minutes."]}}